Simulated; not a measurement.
{"formula": "NaAgNpBr6", "space_group": "P-31c", "property": "relaxed structure and formation energy", "method": {"name": "r²SCAN+rVV10", "program": "dft", "known_error": "On compounds of Pa to Cm in our tests, with or without rVV10, it missed over 50 measured formation enthalpies by 0.07 to 0.08 eV per atom and 147 volumes by 2.2% on average."}, "notes": ["A learned potential took the relaxation's first steps, and DFT finished it. No distortion of lower symmetry was looked for, except any that an order of spins or orbitals brings, so the crystal may be unstable against one.", "In our tests the cohesive energies of 22 transition metals missed by 0.4 eV per atom on average, and a compound carries its elements' errors in proportion.", "In our tests the cohesive energies of Th to Cm missed by up to 1 eV per atom.", "The formation energy is relative to bcc Na, fcc Ag, α-Np and solid Br₂.", "A partly filled 5f shell has several states in r²SCAN, and a calculation can end in one that is up to 0.1 eV per atom above the lowest, with another gap and another ranking of the magnetic orders.", "The moments on neptunium are the spins alone, without the orbital moment, which opposes the spin and is usually as large or larger. The real moments on neptunium, and their order, may be quite different, or they may vanish.", "Neptunium has no stable isotope, so this crystal is radioactive.", "r²SCAN+rVV10 can choose the wrong magnetic order, or give one to a crystal that really has none."], "caution": "Some of these results are doubtful; see the notes after them.", "structure": {"cell": {"a": 7.071, "c": 12.6}, "sites": [["Na", "2c", "1/3", "2/3", 0.25], ["Ag", "2b", 0, 0, 0], ["Np", "2d", "2/3", "1/3", 0.25], ["Br", "12i", 0.0149, 0.3456, 0.6232]], "relaxed_in": "r²SCAN+rVV10", "before_relaxation": {"source": "a calculated one from the Alexandria database", "space_group": "P-31c", "cell": {"a": 7.241, "c": 12.833}, "sites": [["Na", "2c", "1/3", "2/3", 0.25], ["Ag", "2b", 0, 0, 0], ["Np", "2d", "2/3", "1/3", 0.25], ["Br", "12i", 0.0222, 0.3491, 0.625]]}}, "values": {"formation_energy_eV_per_atom": -1.4, "cohesive_energy_eV_per_atom": 3.41, "band_gap_eV": 1.39, "gap_is_direct": false, "least_direct_gap_eV": 1.45, "density_g_per_cm3": 5.16, "volume_Å3_per_atom": 30.31, "magnetic_order": "ferromagnetic", "kind_of_order_is_decided_in_this_method": false, "net_moment_μB_per_formula_unit": 3.0, "dimensions_of_bonding": 3, "is_polar": false, "nearest_neighbours_Å": {"Np–Br": 2.77, "Ag–Br": 2.85, "Na–Br": 2.9}, "neighbours": {"Na": "6 Br at 2.90 Å [NaBr₆ octahedron, angles 85 to 93°]", "Ag": "6 Br at 2.85 Å [AgBr₆ octahedron, angles 87 to 93°]", "Np": "6 Br at 2.77 Å [NpBr₆ octahedron]", "Br": "1 Np at 2.77 Å, 1 Ag at 2.85 Å and 1 Na at 2.90 Å"}}, "notes_on_the_results": {"notes": ["Through its 6 Br, Na shares edges with 3 Np, and corners with 6 Ag. Through its 6 Br, Ag shares corners with 6 Na and 6 Np. Through its 6 Br, Np shares edges with 3 Na, and corners with 6 Ag.", "No energy above the hull was calculated in this method.", "The magnetic order is undecided, since the lowest states are too close to rank with confidence. The spins lie 7.1 Å or more apart and hardly couple, so they would be paramagnetic at all but the lowest temperatures.", "The gap depends on the order: in r²SCAN+rVV10 and on the same k-points, another state, with opposed spins and no net moment, has a gap that is 0.10 eV wider.", "The band gap is indirect, from M to Γ. Both edges of the gap belong to the majority spin. The least direct gap within one spin lies at a point near k = (0.5, 0, 0.25). r²SCAN puts the filled 5f levels of neptunium too high and the empty ones too low, so the real gap may be much wider than r²SCAN's, as it was by 1.5 to 2 eV in our tests of three dioxides. Here k is in the reciprocal axes of the conventional cell.", "The f electrons can settle in several states here, and a plain start needn't reach the lowest. So after a first relaxation and search of the magnetic orders, the DFT code searched for it, on coarse settings and with no symmetry imposed. The r²SCAN+rVV10 structure and order were then found again, starting from that search's orbitals. A lower state may still exist, as in a larger cell. Each search of the orbitals was also tried with a negligible U, of 10⁻⁶ eV, which can change where it ends. The crystal isn't compared with competing phases, since their orbitals weren't searched in that way. The ground state wasn't run with spin–orbit coupling, since such a run can't be started from chosen orbitals here."]}, "run_times": {"relaxation_and_ground_state": ["The learned potential PET-OMat, first guess at the structure, which DFT may not use (18 atoms): 11 s on 4 vCPUs (AMD EPYC).", "r²SCAN+rVV10 single point, 16 runs: from 37 s (18 atoms, 32 k-points, light settings) to 4.3 min (36 atoms, 16 k-points, spin-polarised, light settings) on 4 vCPUs (Intel Xeon), summing to 39 min.", "r²SCAN+rVV10 single point, 10 runs (spin-polarised): from 38 s (36 atoms, 16 k-points, light settings) to 9.3 min (18 atoms, 196 k-points) on 16 vCPUs, summing to 24 min.", "r²SCAN+rVV10 relaxation, 3 runs (18 atoms, spin-polarised): from 79 s (75 k-points, 6 steps) to 8.7 min (196 k-points, 5 steps) on 16 vCPUs, summing to 14 min.", "r²SCAN+rVV10 relaxation (18 atoms, 196 k-points, spin-polarised, 6 steps): 10 min on 32 vCPUs (Intel Xeon).", "r²SCAN+rVV10 relaxation (18 atoms, 32 k-points, spin-polarised, 4 steps): 3.9 min on 4 vCPUs (Intel Xeon).", "r²SCAN+rVV10 search for the lowest filling of the orbitals, 4 runs (18 atoms, 2×2×2 k-mesh, spin-polarised, light settings): 80 s to 4.0 min each on 4 vCPUs (Intel Xeon), summing to 8.5 min.", "r²SCAN+rVV10 single point with band energies, 2 runs (18 atoms, 75 k-points, spin-polarised): 2.6 min (bands at 27 k-points) and 3.4 min (bands at 21 k-points) on 4 vCPUs (Intel Xeon).", "Together these used 20 vCPU-hours."]}}